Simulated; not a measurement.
{"formula": "TiNb2Sn", "space_group": "P4/mmm", "property": "plasma frequency and Fermi velocity", "method": {"name": "r²SCAN", "program": "The DFT code and BoltzTraP2 26.3.1", "known_error": "In our tests on 28 metals, its plasma frequencies missed the measured ones by 13% in the median and were mostly too high, most of all in the magnets Fe and FeSn, at 1.7 and 2.6 times the measured."}, "notes": ["BoltzTraP2 interpolated the bands from 4335 irreducible k-points. The sums over the Fermi surface are at 300 K, without spin–orbit coupling. The plasma frequency is Drude's, unscreened. All electrons are taken to have one mean free path λ, which isn't calculated. Correlations that make electrons heavier are left out."], "structure": {"cell": {"a": 4.009, "c": 4.559}, "sites": [["Ti", "1a", 0, 0, 0], ["Nb", "2e", 0, 0.5, 0.5], ["Sn", "1c", 0.5, 0.5, 0]], "relaxed_in": "r²SCAN", "starting_structure": "a calculated one from the Alexandria database"}, "values": {"plasma_frequency_eV": 4.08, "rms_fermi_velocity_1e5_m_per_s": 4.15, "resistivity_times_mean_free_path_1e-16_ohm_m2": 13.0, "lowest_plasma_frequency_eV": 3.91, "highest_plasma_frequency_eV": 4.16, "resistivity_times_mean_free_path_along_best_axis_1e-16_ohm_m2": 12.9, "resistivity_times_mean_free_path_along_worst_axis_1e-16_ohm_m2": 13.1}, "ground_state": {"method": "r²SCAN", "program": "dft", "energy_above_hull_meV_per_atom": 48, "magnetic_order": "none"}, "notes_on_the_results": {"notes": ["The plasma frequency is 4.16 eV in the ab plane and 3.91 along c, with a root mean square of 4.08. On their own k-mesh, these sums have 0.68 states per eV and atom at the Fermi level.", "The resistivity times λ is 12.9 × 10⁻¹⁶ Ω m² in the ab plane and 13.1 along c, with a harmonic mean of 13.0.", "The remaining notes are on the crystal's structure and ground state.", "Another structure of this formula, one from OQMD in space group Ama2, lies 10 meV per atom below the crystal."]}, "run_times": {"this_property": ["r²SCAN single point with band energies, 7 runs (4 atoms, 588 k-points): from 6 s (bands at 320 k-points) to 19 s (bands at 250 k-points) on 4 vCPUs, summing to 83 s.", "r²SCAN single point with band energies, 3 runs (4 atoms, 588 k-points): from 11 s (bands at 1,611 k-points) to 22 s (bands at 2,168 k-points) on 16 vCPUs (Intel Xeon), summing to 44 s.", "BoltzTraP2, band interpolation and Boltzmann transport, 4 runs (4 atoms): from 3 s (3 bands, 100 irreducible k-points) to 19 s (4 bands, 1,611 irreducible k-points) on 4 vCPUs (Intel Xeon), summing to 32 s.", "BoltzTraP2, band interpolation and Boltzmann transport (4 atoms, 4 bands, 4,335 irreducible k-points): 1.9 min on 32 vCPUs (AMD EPYC).", "Together these used 82 vCPU-minutes."]}}